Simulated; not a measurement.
{"formula": "CuAgAuZn", "space_group": "I-4m2", "property": "optical response and colour of a metal", "method": {"name": "r²SCAN", "program": "dft", "known_error": "In our tests on 21 metals, its reflectance near 633 nm missed the measured one by 4 percentage points in the median, but by 19 to 28 in copper, TiN and AuAl₂, and in an earlier test by 38 in VN."}, "notes": ["The spectrum is that of independent particles, without local fields or spin–orbit coupling. The free electrons' damping isn't calculated, but taken as 0.1 eV. The transitions between bands are smeared by 0.1 eV, and their lifetimes, which would smooth peaks and dips, are left out.", "A reflectance is a flat surface's at normal incidence, and the colour is that of its mirror reflection in daylight. They and ε are means over polarisations. The film is free-standing and has that mean ε, and the sunlight is AM1.5G. The sphere is far smaller than the wavelength, and a value for a range is a mean over photon energy. The dip is the lowest clear local minimum from 390 to 750 nm, and its place is only rough.", "r²SCAN puts the filled d bands of Cu, Ag and Au too high, so any transitions from them begin too low, in a true metal by some tenths of an eV.", "The lowest plasmon is taken as the first energy at which ε₁ rises through zero with an ε₂ under 2, or under 5 if that zero is sharp."], "values": {"unscreened_plasma_energy_of_free_electrons_eV": 9.12, "least_unscreened_plasma_energy_over_polarisations_eV": 9.02, "polarisation_of_plasmon_and_onset": "none, as they are those of the mean ε", "lowest_plasmon_eV": null, "interband_onset_eV": null, "reflectance_percent": {"450 nm": 48, "550 nm": 89, "633 nm": 95, "650 nm": 95}, "permittivity_at_633_nm": {"ε1": -17, "ε2": 2.1}, "dip_in_reflectance": {"wavelength_nm": 420, "reflectance_percent": 37}, "interband_ε2": {"0.5 eV": 45, "0.75 eV": 21, "1 eV": 7.3, "1.25 eV": 3.5, "1.5 eV": 2.0, "2 eV": 0.92, "3 eV": 6.0, "5 eV": 4.4}, "plasmonic_quality_−ε1/ε2_at_633_nm": 8.3, "colour_CIELAB": {"L*": 95, "a*": -5, "b*": 31, "C*": 31}, "sunlight_absorbed_by_an_opaque_piece_percent": 14, "daylight_through_a_10_nm_film_percent": 58, "width_of_hyperbolic_range_eV": 0.0, "absorption_of_a_small_sphere_in_water_um2_per_um3": {"400 to 700 nm": 34, "700 to 1350 nm": 0.57}, "mean_interband_ε2_from_800_to_2500_nm": 14}, "structure": {"cell": {"a": 4.135, "c": 6.998}, "sites": [["Cu", "2a", 0, 0, 0], ["Ag", "2c", 0, 0.5, 0.25], ["Au", "2d", 0, 0.5, 0.75], ["Zn", "2b", 0, 0, 0.5]], "relaxed_in": "r²SCAN", "starting_structure": "a calculated one from the Alexandria database"}, "ground_state": {"method": "r²SCAN", "program": "dft", "energy_above_hull_meV_per_atom": 39, "magnetic_order": "none"}, "notes_on_the_results": {"notes": ["The free electrons' plasma energy is 9.12 eV (9.0 across c and 9.3 along c). The mean ε₁ first rises through zero at 7.45 eV, but with an ε₂ of 2.8 that is too damped to count as a plasmon. With such a loss a zero counts only if its width is under a fifth of its energy, and this one's width is 5.18 eV. The mean ε has no plasmon up to 22 eV.", "Up to 8 eV, the mean ε₂ of the transitions between bands has a local peak of 7.7 at 3.4 eV. It is already over 1 at 0.3 eV, the lowest energy that is looked at, so no onset is given. But it falls under 1 higher up. Counting only energies below 5 eV, it stays there longest from 1.91 eV, and that stretch ends at 2.14 eV.", "Between 0.5 and 5 eV, a small sphere of it in water absorbs with its most prominent peak at 2.66 eV, where its cross-section for each volume is 78 μm² per μm³ and ε is −3.6 + 3.6i for the polarisation that absorbs most. By 5 eV that cross-section has risen further, to 100. The sphere's plasmon needs ε₁ near −3.5 and a small ε₂.", "From 7.32 eV to 7.95 eV, ε₁ is negative for one polarisation and positive for another. But to count as hyperbolic it has to be larger in size than ε₂ in both, and no such range is 0.05 eV wide. Within that stretch it comes nearest at 7.54 eV, where ε is 0.25 + 2.8i across c and −0.24 + 2.6i along c."]}, "run_times": {"this_property": ["r²SCAN single point with independent-particle optics (4 atoms, 1,024 k-points, 55 bands, k·p interpolation between the k-points): 42 s on 4 vCPUs (AMD EPYC)."]}}